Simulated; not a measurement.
{"formula": "Sc4GeSiN2", "space_group": "P-6m2", "property": "orbital make-up of the electronic states", "method": {"name": "r²SCAN, with Löwdin's projections of the states", "program": "our DFT code", "known_error": "In our tests on 61 crystals, our DFT code and VASP agreed within 0.05 eV on a centre and 1 point on a share nine times in ten, but another choice of orbitals often changes a share by 10 to 60% of itself, and typically moves a centre by 0.1 eV, or by 0.3 for an early metal's d and 0.7 for a metal's p."}, "notes": ["Our DFT code projects the states on free atoms' orbitals, made orthogonal by Löwdin's method, and our own script averages over energy, so counts and shares are approximate.", "A shell's centre is the mean energy of the middle 80% of its filled states, over all its element's atoms, and its marks are the means around their 10% and 90% points. Its count includes its share of the bonds, so a formally empty shell has one too.", "What a shell has below the lowest energy that is counted, as in the 2s bands of N, O and F, is left out, so its count can be short.", "Energies are from the Fermi level, and states are counted down to −12 eV, or −17 for Ge 4s. A shell may have gaps between its marks, so its centre is a mean and needn't be a level. Weight in a distant band can pull a mark far out, and the centre too.", "Densities of states are of both spins, and are converged to about 5%, except beside narrow peaks and in dips. Those at the Fermi level are averaged over about 0.1 eV, so beside a steep edge they take in its tail.", "The rest of the states lies in shells that aren't named, such as most elements' outer s, or in no orbital, as between the atoms. Most metals' empty p shells aren't projected on, so their neighbours' counts and shares take in part of that weight.", "The d shell of Sc is wide enough to take in part of the neighbours' states, so its weight in the filled states and at the Fermi level can be too high."], "values": {"filled_shells": {"Sc 3d": {"electrons_per_atom": 1.7, "centre_eV": -2.8, "lower_mark_eV": -5.7, "upper_mark_eV": -0.4}, "Ge 4s": {"electrons_per_atom": 1.5, "centre_eV": -8.46, "lower_mark_eV": -10.4, "upper_mark_eV": -5.0}, "Ge 4p": {"electrons_per_atom": 3.0, "centre_eV": -2.61, "lower_mark_eV": -6.0, "upper_mark_eV": -1.1}, "Si 3p": {"electrons_per_atom": 3.0, "centre_eV": -2.55, "lower_mark_eV": -5.8, "upper_mark_eV": -1.1}, "N 2p": {"electrons_per_atom": 4.2, "centre_eV": -4.2, "lower_mark_eV": -5.2, "upper_mark_eV": -3.3}}, "states_at_the_fermi_level_per_eV_per_atom": 0.26, "mean_states_per_eV_per_atom_in_ranges_from_the_fermi_level": {"−1.5 to 0 eV": 0.25, "−0.3 to 0 eV": 0.28, "0 to 0.3 eV": 0.27, "0 to 1.5 eV": 0.42}, "shares_at_the_fermi_level_percent": {"Sc 3d": 77, "Ge 4p": 8, "Si 3p": 8, "N 2p": 1, "Ge 4s": 1, "the rest": 5}, "states_at_the_fermi_level_per_eV_per_atom_of_its_element": {"Sc 3d": 0.41, "Ge 4s": 0.011, "Ge 4p": 0.17, "Si 3p": 0.17, "N 2p": 0.015}}, "structure": {"cell": {"a": 3.228, "c": 13.459}, "sites": [["Sc", "2g", 0, 0, 0.3424], ["Sc", "2h", "1/3", "2/3", 0.1608], ["Ge", "1a", 0, 0, 0], ["Si", "1d", "1/3", "2/3", 0.5], ["N", "2i", "2/3", "1/3", 0.2506]], "relaxed_in": "r²SCAN", "starting_structure": "a calculated one from the Open Quantum Materials Database"}, "ground_state": {"method": "r²SCAN", "program": "our DFT code", "energy_above_hull_meV_per_atom": 138, "magnetic_order": "none"}, "notes_on_the_results": {"notes": ["Within 1.5 eV of the Fermi level the density of states, per eV and atom and averaged over about 0.1 eV, is highest (0.58) at the upper end of that range. Within 1.5 eV of the Fermi level it is lowest (0.15) at −1.40 eV."]}, "run_times": {"this_property": ["Our DFT code, r²SCAN single point with density of states (8 atoms, 507 k-points, 2,645-point k-mesh for the density of states): 72 s on 4 vCPUs (Intel Xeon)."]}}